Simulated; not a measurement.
{"material": "BaCuSb", "space_group": "P6_3/mmc (194)", "method": "Plane-wave PAW DFT in our DFT code, on a perfect, fully ordered crystal, which may really be disordered, or stable only at another pressure or temperature. The main method, r²SCAN, relaxed it at 0 K within its space group, and searched its primitive cell for a lower electronic or magnetic state. Its Fermi surface is in r²SCAN, PBEsol, LAK (the meta-GGA of Lebeda, Aschebrock and Kümmel), HSE06 and r²SCAN with spin–orbit coupling, all from that structure and any moments, with no further search. Spin–orbit coupling is left out unless it's named. The interpolated bands were cut into sheets at a row of energies, for a thermal mean at 295 K, and Chambers's formula was summed over the electrons' semiclassical orbits on them, without magnetic breakdown. Except in any section on phonons, the scattering isn't calculated. Every state is assumed to have either the same mean free path λ or the same relaxation time, whose size then cancels from the weak-field Hall coefficient.", "definitions": "The Hall tensor R is that of E = (R B) × J, and is negative for electrons. Its mean is a third of its trace. The Hall density is 1/|eR|, from that mean, and counts the carriers only for a single round pocket. ρλ is the resistivity times an equal path, and its mean is that of the mean conductivity. The Hall mobility is the size of the mean R over the mean resistivity, so in an anisotropic metal it mixes directions. It's left out where the anisotropy is extreme, or puts it above the mobility for every choice of axes. The ballistic conductance is per area of the named plane. x lies along a, y in the plane of a and b, and z at right angles to both.", "tests": "Our tests, as shares of a Hall tensor's largest component (or of 0.5e-10 m³/C, if that is more), for assumed scattering: in the main method, finer meshes and sheets moved about 4,000 metals' tensors at 0 K by a median 0.3%, about one in 100 by over 10%, and the worst by 56%. Our own sum over the triangles stands in for the orbits where the usual sheets failed, where ρλ differs over tenfold between directions, or where the tensors at 0 and 295 K lie very far apart. In PBEsol, VASP with BoltzTraP2 repeated 131 cells of up to 8 atoms within a median 2.5% for equal paths and 5% for equal times, though a tenth were over about 20% off, and the worst 73%. The finer settings moved the mean transverse magnetoresistance at 100 T nm by a median 0.3% of itself and up to 20%, where it's over 0.001%. HSE06's k-mesh is twice as coarse as the others', and neither it nor the phonons' meshes were tested.", "lab_check": "Our Hall coefficients missed their lab check, which was fixed beforehand for equal paths. In 15 nonmagnetic compounds at room temperature, two of them silicides and none an aluminide, the main method's differed from the measured ones by a median 59%, with one sign wrong, and 5 of 14 elements' signs were wrong too. For equal times the compounds' differed by 57%, with no sign wrong. With the phonons' own scattering they differed by 39%, with no sign wrong, in the 14 that gave a value. Most of the measurements are of films or were read off figures, and three doubtful ones were left out. Other studies of three of our worst misses, which we looked for only afterwards, differ from those used by up to tenfold and lie nearer to ours, so these figures may overstate our errors up to twofold.", "series": ["Crystals in P6_3/mmc with 2 Ba, 2 Cu and 2 X in the primitive cell: Hall coefficients"], "doubts": ["Dispersion may matter to its structure, and was left out, so any weakly bound layers or chains may lie too far apart.", "Some of these results are doubtful; see the notes after them."], "with_the_phonons'_scattering": "Its phonons weren't calculated, so its stability is unchecked too.", "Hall_coefficient_at_295_K_for_assumed_scattering_1e-10_m3_C": {"r²SCAN": {"equal_mean_free_paths": {"field along a": -156.0, "field along c": 183.0, "mean": -42.9}, "equal_relaxation_times": {"field along a": 266.0, "field along c": 863.0, "mean": 465.0}}, "PBEsol": {"equal_mean_free_paths": {"field along a": -63.0, "field along c": 32.5, "mean": -31.2}, "equal_relaxation_times": {"field along a": 48.2, "field along c": 238.0, "mean": 111.0}}, "LAK": {"equal_mean_free_paths": {"field along a": -169.0, "field along c": 278.0, "mean": -19.9}, "equal_relaxation_times": {"field along a": 390.0, "field along c": 1120.0, "mean": 634.0}}, "r²SCAN with spin–orbit coupling": {"equal_mean_free_paths": {"field along a": -211.0, "field along c": 58.8, "mean": -121.0}, "equal_relaxation_times": {"field along a": 176.0, "field along c": 432.0, "mean": 261.0}}}, "no_result": {"HSE06": "It has a gap, or at least no Fermi surface that could be resolved at 0 K."}, "its_mean_for_equal_paths": {"sign": "All 4 methods with a value have it negative, though they share that assumption.", "range_across_methods_1e-10_m3_C": 101.0, "as_percent_of_their_mean_size": 190.0, "equal_times_give_the_opposite_sign_in": ["r²SCAN", "PBEsol", "LAK", "r²SCAN with spin–orbit coupling"]}, "by_band_in_r²SCAN_for_equal_paths": {"about": "The bands near the Fermi level, upwards in energy, but for those with next to no part. Two that a screw axis sticks together on a face of the zone count as one.", "bands": [{"percent_of_the_conductivity": 51.3, "part_of_the_mean_Hall_coefficient_1e-10_m3_C": 330.0}, {"percent_of_the_conductivity": 48.7, "part_of_the_mean_Hall_coefficient_1e-10_m3_C": -373.0}]}, "magnetoresistance": {"about": "The rise of the resistivity in a field, in % and to no finer than 0.001, for equal paths. It depends only on the field times the path. A mean is over fields and currents along x, y and z. These values have no lab check.", "transverse_mean": {"r²SCAN": {"100 T nm": 3.8, "1000 T nm": 250.0}, "PBEsol": {"100 T nm": 1.9, "1000 T nm": 130.0}, "LAK": {"100 T nm": 4.4, "1000 T nm": 280.0}, "r²SCAN with spin–orbit coupling": {"100 T nm": 3.0, "1000 T nm": 200.0}}, "longitudinal_mean": {"r²SCAN": {"100 T nm": 0.12, "1000 T nm": 1.8}, "PBEsol": {"100 T nm": 0.075, "1000 T nm": 1.8}, "LAK": {"100 T nm": 0.13, "1000 T nm": 1.7}, "r²SCAN with spin–orbit coupling": {"100 T nm": 0.12, "1000 T nm": 1.9}}, "in_r²SCAN_at_100_T_nm": {"field along x": {"current along x": 0.14, "current along y": 2.6, "current along z": 2.9}, "field along y": {"current along x": 2.6, "current along y": 0.14, "current along z": 2.9}, "field along z": {"current along x": 6.1, "current along y": 6.1, "current along z": 0.076}}}, "Fermi_surface": {"r²SCAN": {"rho_lambda_1e-16_ohm_m2": {"along a": 310.0, "along c": 698.0, "mean": 380.0}, "mean_speed_1e5_m_s": 3.41, "ballistic_conductance_1e15_S_m2": {"(0001)": 0.0131, "(10-10)": 0.0223, "(11-20)": 0.0223, "(10-11)": 0.0213}}, "PBEsol": {"rho_lambda_1e-16_ohm_m2": {"along a": 121.0, "along c": 276.0, "mean": 149.0}, "mean_speed_1e5_m_s": 4.17, "ballistic_conductance_1e15_S_m2": {"(0001)": 0.0328, "(10-10)": 0.0569, "(11-20)": 0.0572, "(10-11)": 0.0545}}, "LAK": {"rho_lambda_1e-16_ohm_m2": {"along a": 390.0, "along c": 860.0, "mean": 477.0}, "mean_speed_1e5_m_s": 3.28, "ballistic_conductance_1e15_S_m2": {"(0001)": 0.0106, "(10-10)": 0.0177, "(11-20)": 0.0177, "(10-11)": 0.017}}, "r²SCAN with spin–orbit coupling": {"rho_lambda_1e-16_ohm_m2": {"along a": 278.0, "along c": 635.0, "mean": 342.0}, "mean_speed_1e5_m_s": 3.43, "ballistic_conductance_1e15_S_m2": {"(0001)": 0.0148, "(10-10)": 0.0248, "(11-20)": 0.0249, "(10-11)": 0.0237}}}, "at_0_K": {"Hall_coefficient_1e-10_m3_C": {"r²SCAN": {"equal_mean_free_paths": {"field along a": -282.0, "field along c": 108.0, "mean": -152.0}, "equal_relaxation_times": {"field along a": 316.0, "field along c": 1060.0, "mean": 565.0}}, "PBEsol": {"equal_mean_free_paths": {"field along a": -69.9, "field along c": 28.0, "mean": -37.2}, "equal_relaxation_times": {"field along a": 46.8, "field along c": 246.0, "mean": 113.0}}, "LAK": {"equal_mean_free_paths": {"field along a": -404.0, "field along c": 155.0, "mean": -218.0}, "equal_relaxation_times": {"field along a": 511.0, "field along c": 1510.0, "mean": 845.0}}, "HSE06": "It has a gap, or at least no Fermi surface that could be resolved at 0 K.", "r²SCAN with spin–orbit coupling": {"equal_mean_free_paths": {"field along a": -331.0, "field along c": -38.8, "mean": -233.0}, "equal_relaxation_times": {"field along a": 175.0, "field along c": 467.0, "mean": 273.0}}}, "largest_change_of_a_component_with_finer_meshes_and_sheets_in_r²SCAN": {"equal_mean_free_paths": {"1e-10_m3_C": 0.6, "percent_of_the_largest_component": 0.2}, "equal_relaxation_times": {"1e-10_m3_C": 2.8, "percent_of_the_largest_component": 0.3}}}, "copper_calculated_likewise": {"Hall_coefficient_at_295_K_1e-10_m3_C": {"with_the_phonons'_scattering": {"r²SCAN": -0.399, "PBEsol": -0.389, "RPBE": -0.477}, "equal_mean_free_paths": {"r²SCAN": -0.357, "PBEsol": -0.358, "LAK": -0.35, "HSE06": -0.375}, "equal_relaxation_times": {"r²SCAN": -0.452, "PBEsol": -0.453, "LAK": -0.444, "HSE06": -0.472}}, "transverse_magnetoresistance_at_100_T_nm_percent": {"r²SCAN": 0.027, "PBEsol": 0.027, "LAK": 0.027, "HSE06": 0.028}}, "structure_in_r²SCAN": {"conventional_cell": {"lengths_A": [4.5946, 4.5946, 9.5927], "angles_deg": [90.0, 90.0, 120.0]}, "primitive_vectors_A": [[4.5946, 0.0, 0.0], [-2.2973, 3.979, 0.0], [0.0, 0.0, 9.5927]], "fractional_sites": [["Ba", 0.0, 0.0, 0.0], ["Ba", 0.0, 0.0, 0.5], ["Cu", 0.3333, 0.6667, 0.25], ["Cu", 0.6667, 0.3333, 0.75], ["Sb", 0.3333, 0.6667, 0.75], ["Sb", 0.6667, 0.3333, 0.25]]}, "notes_on_the_results": {"doubts": ["In r²SCAN, LAK and r²SCAN with spin–orbit coupling its Fermi surface is small, so a slight shift of its bands or slight doping could change these values greatly.", "It has a gap, or nearly one, in HSE06, so it may be no metal. A hybrid's coarse mesh can open a false gap.", "The mean Hall coefficient's sign depends on the scattering: r²SCAN's for equal paths is the opposite of that for equal times, and so may be wrong.", "In r²SCAN its bands' parts of the mean Hall coefficient for equal paths nearly cancel, so unequal scattering could change even its sign.", "In r²SCAN its ρλ differs 2.3-fold between directions, so a polycrystal's Hall coefficient can lie far from this mean."]}, "run_times": ["r²SCAN relaxation of the crystal, with a search for lower electronic states, in our DFT code (6 atoms): 46 s on 32 vCPUs (AMD EPYC).", "r²SCAN Fermi sheets at 295 K, with their orbits in a magnetic field, in our DFT code (6 atoms): 30 s on 16 vCPUs (AMD EPYC 9755).", "r²SCAN Fermi sheets at 0 K, with their orbits in a magnetic field, in our DFT code, 2 runs (6 atoms): 19 to 49 s each on 16 vCPUs (Intel Xeon).", "PBEsol Fermi sheets at 295 K, with their orbits in a magnetic field, in our DFT code (6 atoms): 53 s on 16 vCPUs (Intel Xeon).", "PBEsol Fermi sheets at 0 K, with their orbits in a magnetic field, in our DFT code (6 atoms): 23 s on 16 vCPUs (Intel Xeon).", "LAK Fermi sheets at 295 K, with their orbits in a magnetic field, in our DFT code (6 atoms): 22 s on 16 vCPUs (Intel Xeon).", "LAK Fermi sheets at 0 K, with their orbits in a magnetic field, in our DFT code (6 atoms): 11 s on 16 vCPUs (AMD EPYC).", "HSE06 Fermi sheets at 295 K, with their orbits in a magnetic field, in our DFT code (6 atoms): 47 s on 16 vCPUs (AMD EPYC).", "HSE06 Fermi sheets at 0 K, with their orbits in a magnetic field, in our DFT code (6 atoms): 27 s on 16 vCPUs (AMD EPYC).", "r²SCAN with spin–orbit coupling Fermi sheets at 295 K, with their orbits in a magnetic field, in our DFT code (6 atoms): 104 s on 16 vCPUs (Intel Xeon).", "r²SCAN with spin–orbit coupling Fermi sheets at 0 K, with their orbits in a magnetic field, in our DFT code (6 atoms): 68 s on 16 vCPUs (Intel Xeon)."]}